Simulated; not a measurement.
{"formula": "Pd3Au4In", "space_group": "Immm", "property": "optical response and colour of a metal", "method": {"name": "r²SCAN", "program": "dft", "known_error": "In our tests on 21 metals, its reflectance near 633 nm missed the measured one by 4 percentage points in the median, but by 19 to 28 in copper, TiN and AuAl₂, and in an earlier test by 38 in VN."}, "notes": ["The spectrum is that of independent particles, without local fields or spin–orbit coupling. The free electrons' damping isn't calculated, but taken as 0.1 eV. The transitions between bands are smeared by 0.1 eV, and their lifetimes, which would smooth peaks and dips, are left out.", "A reflectance is a flat surface's at normal incidence, and the colour is that of its mirror reflection in daylight. They and ε are means over polarisations. The film is free-standing and has that mean ε, and the sunlight is AM1.5G. The sphere is far smaller than the wavelength, and a value for a range is a mean over photon energy.", "r²SCAN puts the filled d bands of Au too high, so any transitions from them begin too low, in a true metal by some tenths of an eV.", "The lowest plasmon is taken as the first energy at which ε₁ rises through zero with an ε₂ under 2, or under 5 if that zero is sharp."], "caution": "The crystal's structure or ground state is in some doubt; see the notes after the results.", "values": {"unscreened_plasma_energy_of_free_electrons_eV": 6.08, "least_unscreened_plasma_energy_over_polarisations_eV": 5.32, "polarisation_of_plasmon_and_onset": "along a", "lowest_plasmon_eV": null, "interband_onset_eV": null, "reflectance_percent": {"450 nm": 55, "550 nm": 58, "633 nm": 59, "650 nm": 60}, "permittivity_at_633_nm": {"ε1": -6.2, "ε2": 16}, "interband_ε2": {"0.5 eV": 59, "0.75 eV": 33, "1 eV": 26, "1.25 eV": 19, "1.5 eV": 16, "2 eV": 16, "3 eV": 8.9, "5 eV": 5.6}, "plasmonic_quality_−ε1/ε2_at_633_nm": 0.38, "colour_CIELAB": {"L*": 81, "a*": 0, "b*": 3, "C*": 3}, "sunlight_absorbed_by_an_opaque_piece_percent": 34, "daylight_through_a_10_nm_film_percent": 28, "width_of_hyperbolic_range_eV": 0.0, "absorption_of_a_small_sphere_in_water_um2_per_um3": {"400 to 700 nm": 21, "700 to 1350 nm": 5.5}, "mean_interband_ε2_from_800_to_2500_nm": 28}, "structure": {"cell": {"a": 3.963, "b": 4.165, "c": 16.231}, "sites": [["Pd", "2a", 0, 0, 0], ["Pd", "4j", 0.5, 0, 0.3775], ["Au", "4i", 0, 0, 0.2489], ["Au", "4j", 0.5, 0, 0.1244], ["In", "2c", 0.5, 0.5, 0]], "relaxed_in": "r²SCAN", "starting_structure": "a calculated one from the Alexandria database"}, "ground_state": {"method": "r²SCAN", "program": "dft", "energy_above_hull_meV_per_atom": 15, "magnetic_order": "none"}, "notes_on_the_results": {"notes": ["The free electrons' plasma energy is 6.08 eV (6.5 along a, 5.3 along b and 6.3 along c). The plasmon is given for light polarised along a, where the crystal conducts best. That polarisation's ε₁ first rises through zero at 5.69 eV, but with an ε₂ of 4.6 that is too damped to count as a plasmon. With such a loss a zero counts only if its width is under a fifth of its energy, and this one's width is more than that energy. That polarisation has no plasmon up to 24 eV.", "For light polarised along a, the ε₂ of the transitions between bands is already over 1 at 0.3 eV, the lowest energy that is looked at, so no onset is given.", "At 633 nm, depending on the polarisation, it reflects 65% along a, 57% along b and 56% along c, a contrast of 9 points.", "The absorption of a small sphere of it in water has no strong, clear peak between 0.5 and 5 eV, but rises to 71 μm² per μm³ by 5 eV. The sphere's plasmon needs ε₁ near −3.5 and a small ε₂.", "From 7.10 eV to 8 eV, the highest that is looked at, ε₁ is negative for one polarisation and positive for another, and that is the widest of several such stretches. But to count as hyperbolic it has to be larger in size than ε₂ in both, and no such range is 0.05 eV wide. Within that stretch it comes nearest at 7.60 eV, where ε is 0.11 + 3.8i along a, −0.16 + 3.9i along b and −0.13 + 4.1i along c.", "The remaining notes are on the crystal's structure and ground state.", "The crystal's relaxation moved far from the starting structure."]}, "run_times": {"this_property": ["r²SCAN single point with independent-particle optics (8 atoms, 512 k-points, 129 bands, k·p interpolation between the k-points): 2.1 min on 4 vCPUs (AMD EPYC)."]}}